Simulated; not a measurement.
{"step": "Co(tmeda)Cl2* → Co(tmeda)Cl* + Cl*", "covered_by": "CH3*, 8 in the cell, or 5.1 a nm²", "abbreviations": {"tmeda": "tetramethylethylenediamine, C6H16N2"}, "face": "CoSi(100)", "about": "Part of a network of reactions for the thermal atomic layer deposition of CoSi on itself. The slab was cut from the crystal at rev-vdW-DF2's lattice (a = 4.419 Å), and is 7.5 Å thick, with its lowest 50% of atoms held and Co and Si outermost. In rev-vdW-DF2 it had the lowest surface energy, by only 1 to 3%, of 29 endings of 6 low-index faces that aren't polar, each in its smallest cell, at chemical potentials midway between those of the film's equilibria with its two neighbouring solids. In rev-vdW-DF2's tests of this slab with Cl, CO and an adatom, a finer k-mesh than the energies' moved an energy of adsorption by up to 0.008 eV (0.5%), a wider cell (where the site was the same) by 0.005 eV (0.3%), and more held layers by 0.01 eV (0.7%), where the percentages are of those energies' mean size. The clean slab has no moment in rev-vdW-DF2, but r²SCAN+rVV10 has a magnetic state that is 20 meV an atom lower, which isn't used.", "method": "Plane-wave PAW DFT in our DFT code. rev-vdW-DF2 made the structures and vibrations, from starts that learned potentials proposed, and r²SCAN+rVV10, optB88-vdW and RPBE are single points on those structures. optB88-vdW is close kin to rev-vdW-DF2, so their agreement shows little. RPBE has no dispersion, so it binds large fragments too weakly, to the slab and to each other. A star marks what is adsorbed. Energies are electronic, with no zero-point energy unless they say so. PET-MAD ran with D3 dispersion. The slab is Co64Si64, with its lowest 64 atoms held, in a cell of 1.56 nm² by 27.5 Å, with a dipole correction. Its k-mesh is 2×2 shifted for structures and 2×2 shifted for energies, which are extrapolated from a Gaussian smearing of 0.2 eV. Each energy had a search for lower electronic states. rev-vdW-DF2's also tested for a magnet, and the other methods have spin only where it found one. In a bond or a structure the slab's atoms are marked (s) and the layer's (l), and z is from the slab's highest atom under the layer alone. Atoms count as bonded within 1.22 times the sum of their covalent radii plus 0.1 Å, and hollows of different stacking aren't told apart. Wavenumbers are with the slab held still, so by the reduced mass the stretch of a bond to one of its atoms is too low, by up to about half where that atom is much the lighter. The layer is held still too, so the stretch of a heavy atom's bond to one of its light atoms can be several times too low. The layer's copies are spectators, and whatever the equation names is added to them. Every structure has that same count, which stay whole on the slab but are arranged anew, and its energy is taken against the layer alone, as its own search arranged it, which needn't be the lowest way. What is added can squeeze the spectators into the rest of a small cell, which can cost more than on a wide face at this coverage. Only a metal atom that is added, bare or in a complex, may bond to spectators, and not if one of its ligands is their like. Any other bond to one counts as another species, and so as another step. Whether such a layer would form, or last at a process's temperature, isn't tested here. Each reactant and product is at its lowest found, in a cell of its own with the whole layer. But Co(tmeda)Cl2* was sought by landing the free molecule, so a lower form may lie behind a barrier. A path may pass through such a form, and the values still count from the given one.", "the_layer_alone_in_rev-vdW-DF2": {"copies_by_their_bonds": {"C to 1 Co and 1 Si; H to 1 Co": 8}}, "search": "The learned potential PET-MAD began 18 scans and 40 guesses with the bonds half made, tried tops in 112 further arrangements of the spectators, and refined the lowest. A further search put DFT's top on the clean face among the spectators. DFT tried only the lowest few paths, and a lower one may exist. Moves between sites, of the spectators too, are taken to be faster than the step.", "known_errors": ["Against 15 barriers of small molecules on Ru, Rh, Ir and NiAl, derived from measurements (three are those of functionals that match molecular beams, one of them RPBE), the mean absolute error was 0.41 eV (46% of the mean size) in rev-vdW-DF2, 0.50 (55%) in r²SCAN+rVV10, 0.35 (39%) in optB88-vdW and 0.16 (18%) in RPBE. On average rev-vdW-DF2 put the 7 from the gas 0.56 eV (77%) too low, the 5 splittings on the surface 0.29 eV (31%) too low and the 3 recombinations 0.28 eV (22%) too high. In rev-vdW-DF2, 29 differences between them of over 0.2 eV (0.87 on average) were 58% off, and 86% had the right sign. So rev-vdW-DF2 missed our pass mark (0.2 eV and 25%, with differences under 50% off and 85% right in sign). RPBE met it. Trends between faces are barely tested. No measured case had a halogen, a precursor or a large ligand, or was on Mo or a silicide.", "In all 26 whole reactions that were checked against tabulated enthalpies (of metal halides, carbonyls and RuO₄), all four methods put the way from the gaseous precursor to the film too far uphill, by a mean 1.6 to 1.9 eV a molecule (47% to 57% of the mean size). Their spread doesn't show this error, and how it's shared among the steps is unknown.", "That check is of clean faces. Among spectators only two values were checked, water's binding among O on Ru and CO's barrier to burning among O on Rh (with 0.44 of a layer, against the measured 0.5), and the mean absolute error was 0.18 eV (20% of the mean size) in rev-vdW-DF2, 0.33 (37%) in r²SCAN+rVV10, 0.18 (21%) in optB88-vdW and 0.27 (30%) in RPBE. These are too few for a pass.", "A lower arrangement may exist. A fragment that is no step's reactant has seldom had such a start.", "Of 161 random states and tops on covered faces, a search twice as long from another seed found one lower by over 0.1 eV for 29 (18%), by 1.12 eV at most, and only a higher one for 25. It found one for 1 of the 2 that had none.", "In 14 random cases with no spin in the narrower cells, VASP's r²SCAN+rVV10 gave the saddles' heights over their two ends within 0.008 eV of this program's on average (1.0% of their mean size), and 0.04 eV at worst."], "outcome": "The top is a saddle that was converged on DFT's forces, with a negative curvature along its mode. DFT relaxations from its two sides gave the structures before and after it. Those could stop at 0.05 eV/Å, so either may be a shelf and no true minimum.", "top_above_the_reactants_eV": {"covered": {"rev-vdW-DF2": 0.91, "optB88-vdW": 0.81, "RPBE": 1.08}, "clean": {"rev-vdW-DF2": 0.14, "r²SCAN+rVV10": 0.18, "optB88-vdW": 0.13, "RPBE": 0.13}}, "top_above_the_free_molecule_eV": {"covered": {"rev-vdW-DF2": -1.03, "optB88-vdW": -1.37, "RPBE": 1.54, "range": "2.91 eV, 222% of their mean size (0.34 eV without RPBE)", "signs": "differ, but only by RPBE's"}, "clean": {"rev-vdW-DF2": -3.58, "optB88-vdW": -3.52}}, "rise_of_the_top_from_the_clean_face_eV": {"rev-vdW-DF2": 2.54, "optB88-vdW": 2.16, "RPBE": 2.55, "range": "0.39 eV, 16% of their mean size (0.38 eV without RPBE)", "signs": "agree"}, "entrance": "PET-MAD pressed the molecule through the layer onto the slab and lifted it off in several ways, and DFT relaxed only the highest point of the lowest one or two, with the height of its centre held and springs that keep its bonds from stretching far, which can raise it. A point whose layer then moved by over 0.8 Å is passed over, so the easiest way in may be lower. It lay 4.1 Å from the slab, and at 0.08 eV against the free molecule in rev-vdW-DF2. So no clear barrier over the gas was seen, but the potential may hide one further in. The layer moved by up to 0.3 Å in that relaxation, so a point further in may lie higher.", "rates": {"about": "By transition-state theory, at kT/h over the highest in free energy of the top and the two sides, with no tunnelling, diffusion or count of equivalent paths. Where two fragments meet, a constant is per site, and is to be multiplied by both coverages. The adsorbate's atoms vibrate harmonically on a rigid slab, with imaginary modes and those under 50 cm⁻¹ raised to that, which understates the entropy of what is loosely bound. They leave out the layer's own vibrations and the entropy of its arrangements. The products apart have no energy here, so no rise to them is counted.", "°C": [200, 300, 400], "forward": {"rev-vdW-DF2_zero_point_change_to_the_top_eV": 0.04, "rev-vdW-DF2_prefactor_over_the_top_at_300_°C_per_s": "1.6e+12", "log10_rate_constant_per_s": {"rev-vdW-DF2": [2.1, 3.9, 5.1], "r²SCAN+rVV10": [1.0, 3.0, 4.3], "optB88-vdW": [3.2, 4.7, 5.8], "RPBE": [0.3, 2.3, 3.8], "range": [2.9, 2.4, 2.0], "range_without_RPBE": [2.2, 1.7, 1.5]}}, "from_the_gas": {"about": "Of an ideal gas that is trapped at every collision, and then either leaves or takes this step, on 15 sites a nm². It assumes a free way to where the path begins, which may be a ready hole in the layer, so the real chance may be orders of magnitude lower.", "collisions_per_site_and_s_at_10_Pa": [5100.0, 4700.0, 4300.0], "log10_chance_per_collision_if_the_way_in_is_free": {"rev-vdW-DF2": [0.0, -0.1, -0.6], "optB88-vdW": [0.0, 0.0, 0.0], "RPBE": [-25.0, -21.9, -19.7], "range": [25.0, 21.9, 19.7], "range_without_RPBE": [0.0, 0.1, 0.6]}}}, "in_rev-vdW-DF2": {"apart": {"Co(tmeda)Cl2*": "Co to 1 Co and 1 Si; Cl to 1 Co (×2)"}, "along_the_path": {"before": {"eV_against_the_top_on_the_structures_mesh": -0.29, "parting_Co1–Cl27_Å": 2.24, "bonded": "Co to 2 Co and 1 Si; Cl to 1 Co (×2)"}, "top": {"eV_against_the_top_on_the_structures_mesh": 0.0, "parting_Co1–Cl27_Å": 2.94, "bonded": "Co to 1 Si; Cl to 1 Co (×2)"}, "after": {"eV_against_the_top_on_the_structures_mesh": -0.25, "parting_Co1–Cl27_Å": 3.97, "bonded": "Co to 1 Co and 1 Si; Cl to 1 Co; Cl to 1 Co and 1 Si"}}, "at_the_top": {"bonds_to_the_slab_Å": {"Co1–Si(s)": [2.28], "Cl26–Co(s)": [2.24], "Cl27–Co(s)": [2.27]}, "own_bonds_Å": {"Co1–N6": 2.17, "C2–N6": 1.47, "N6–C7": 1.48, "N6–C11": 1.49, "C11–C14": 1.51, "C14–N17": 1.48, "N17–C18": 1.47, "N17–C22": 1.48, "Co1–Cl26": 2.3}, "bader_charge_e": -0.36, "bader_charges_e": {"Co1": 0.62, "C2": 0.29, "N6": -0.94, "C7": 0.28, "C11": 0.31, "C14": 0.32, "N17": -0.94, "C18": 0.3, "C22": 0.3, "Cl26": -0.55, "Cl27": -0.59}, "work_function_eV": {"the_layer_alone": 3.96, "with_it": 3.73}, "moment_of_the_cell_μB": 2.35, "wavenumbers_cm-1": "89i 56 60 68 93 101 102 118 137 142 148 193 197 217 227 237 252 254 275 281 310 327 346 387 400 438 445 464 488 589 766 790 923 946 991 998 1011 1033 1062 1083 1090 1112 1146 1169 1195 1228 1231 1271 1276 1338 1373 1390 1393 1412 1421 1423 1428 1436 1441 1442 1447 1448 1453 1457 1462 2869 2874 2880 2885 2886 2897 2982 2985 3000 3002 3016 3038 3062 3075 3092 3095", "to_the_nearest_spectators_Å": ["H19–H(l) 1.95", "H20–H(l) 2.10", "H4–H(l) 2.27"], "structure_Å": "Co1 0.00 0.00 1.94; C2 -2.74 -0.65 3.03; H3 -2.83 0.44 3.13; H4 -3.01 -0.93 2.01; H5 -3.42 -1.14 3.75; N6 -1.34 -1.04 3.30; C7 -1.27 -2.52 3.22; H8 -1.46 -2.84 2.19; H9 -2.04 -2.96 3.89; H10 -0.28 -2.88 3.52; C11 -1.00 -0.58 4.66; H12 -1.50 -1.23 5.41; H13 -1.41 0.43 4.78; C14 0.49 -0.57 4.90; H15 0.71 -0.32 5.96; H16 0.92 -1.57 4.70; N17 1.18 0.38 4.00; C18 2.62 0.11 4.07; H19 3.16 0.79 3.41; H20 2.83 -0.92 3.78; H21 2.99 0.27 5.11; C22 0.97 1.76 4.46; H23 1.45 2.46 3.76; H24 -0.09 2.02 4.51; H25 1.42 1.90 5.46; Cl26 -1.06 2.04 2.10; Cl27 1.73 -2.38 2.10; Si(s) -0.70 -0.74 -0.10; Co(s) -1.57 1.46 -0.01; Co(s) 1.46 -1.67 -0.05; H(l) 3.52 2.32 2.25; H(l) 4.12 -0.79 2.12; H(l) -4.90 -2.13 1.62"}}, "notes": ["The two faces' tops are bound in unlike ways, so their difference includes a change of path.", "Where a top lies below the reactants or the products, the barrier is only the rise to the higher of those.", "In RPBE the reactant lies above the free molecule at this structure, so barriers and rates from that state mean little there."], "doubts": ["Some of these results are doubtful; see the notes after them."], "notes_on_the_results": {"doubts": ["Co(tmeda)Cl2* has a moment, but r²SCAN+rVV10 would make the whole slab a magnet. So that method ran without spin, and its energy includes rev-vdW-DF2's change with spin, of -0.16 eV.", "Co(tmeda)Cl2* on the clean face has a moment, but r²SCAN+rVV10 would make the whole slab a magnet. So that method ran without spin, and its energy includes rev-vdW-DF2's change with spin, of -0.00 eV.", "The top has a moment, but r²SCAN+rVV10 would make the whole slab a magnet. So that method ran without spin, and its energy includes rev-vdW-DF2's change with spin, of -0.51 eV."]}, "run_times": ["a search for a fragment's layers with the learned potential PET-MAD (224 atoms): 8,632 s on 16 vCPUs (AMD EPYC).", "anneals by molecular dynamics, and relaxations with a learned potential, and not DFT (160 atoms): 104 s on one shared H100.", "relaxations with a learned potential, and not DFT (160 atoms): 1 s on one shared H100.", "rev-vdW-DF2 relaxation of a slab in our DFT code, 4 runs (160 atoms): 235 to 593 s each on 16 vCPUs (Intel Xeon).", "rev-vdW-DF2 single point on a slab in our DFT code, with a search for lower electronic states, 5 runs (160 to 187 atoms): 60 to 5,192 s each on 16 vCPUs (AMD EPYC, Intel Xeon).", "a search for a fragment's poses with the learned potential PET-MAD (155 atoms): 836 s on 16 vCPUs (AMD EPYC).", "a search for a step's saddles with the learned potential PET-MAD, 3 runs (155 to 187 atoms): 1,306 to 3,951 s each on 16 vCPUs (AMD EPYC, Intel Xeon).", "a search for a fragment's poses among spectators with the learned potential PET-MAD (187 atoms): 2,868 s on 16 vCPUs (AMD EPYC).", "rev-vdW-DF2 search for a saddle and its ends in our DFT code, with the learned potential PET-MAD choosing the steps, 3 runs (187 atoms): 2,590 to 9,593 s each on 16 vCPUs (AMD EPYC, Intel Xeon).", "r²SCAN+rVV10 single point on a slab in our DFT code, with a search for lower electronic states, 2 runs (160 to 187 atoms): 416 to 1,389 s each on 16 vCPUs (Intel Xeon).", "optB88-vdW single point on a slab in our DFT code, with a search for lower electronic states, 2 runs (160 to 187 atoms): 58 to 3,487 s each on 16 vCPUs (AMD EPYC, Intel Xeon).", "RPBE single point on a slab in our DFT code, with a search for lower electronic states, 2 runs (160 to 187 atoms): 51 to 939 s each on 16 vCPUs (AMD EPYC, Intel Xeon).", "rev-vdW-DF2 force constants of an adsorbate by finite differences in our DFT code, 5 runs (187 atoms): 2,965 to 7,402 s each on 16 vCPUs (Intel Xeon)."]}